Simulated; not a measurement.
{"formula": "SnIrS", "space_group": "P2_1/c", "property": "surface energy and band edges", "of": {"face": "(0 0 1)", "termination": "S, with Sn at 0.37 Å beneath it as cut"}, "method": {"name": "r²SCAN on a slab, with HSE06 for the band edges that are marked so", "program": "dft", "known_error": "In our tests on ten faces, ionisation energies were on average 0.4 eV off in HSE06 and 0.8 in r²SCAN, and up to 1.1 and 1.7 too low (MgO), and seven faces' affinities 0.3 and 0.4 eV off on average, and up to 0.9 and 1.2; the surface energy is untested."}, "notes": ["The band edges given are the crystal's own.", "The surface stress is rough: in our test on one face of a metal, it went from 0.8 to 1.9 N/m with the mesh and the thickness.", "The slab is bare and stoichiometric. A learned potential (PET-OMat) chose its cut and starting positions, from which r²SCAN relaxed it, with its middle held. A reconstruction may have been missed.", "The values leave out spin–orbit coupling."], "caution": "Some of these results are doubtful; see the notes after them.", "structure": {"cell": {"a": 6.211, "b": 6.248, "c": 6.449, "beta": 114.25}, "sites": [["Sn", "4e", 0.1676, 0.1368, 0.3192], ["Ir", "4e", 0.2527, 0.5135, 0.2148], ["S", "4e", 0.3457, 0.6226, 0.6179]], "relaxed_in": "r²SCAN", "starting_structure": "a guess, made by putting other elements into a known structure and scaling its cell", "slab": {"atoms": 36, "thickness_A": 17.6, "surface_cell": {"a": 6.21, "b": 6.25, "gamma": 90.0}}}, "values": {"surface_energy_J_per_m2": 0.85, "ionisation_energy_eV": 4.64, "electron_affinity_eV": 4.29, "ionisation_energy_hse06_eV": 4.83, "electron_affinity_hse06_eV": 4.08, "work_function_eV": 4.72, "gap_at_face_eV": 0.0, "tensile_surface_stress_averaged_over_directions_N_per_m": -0.9, "outer_atoms_move_out_from_slab_middle_A": {"S": -0.43}}, "ground_state": {"method": "r²SCAN", "program": "dft", "energy_above_hull_meV_per_atom": 110, "magnetic_order": "none"}, "notes_on_the_results": {"notes": ["Relaxing moves S atoms by up to 1.0 Å, so the values are of a face that has rearranged, and may no longer end as it was cut.", "The surface energy isn't converged with thickness: a thinner slab gives 1.0 J/m².", "The face has states of its own at the Fermi level. Moments or a larger reconstruction could open a gap and lower the energy.", "The band edges in HSE06 rest on its gap for the crystal, of 0.75 eV. In our tests on eight semiconductors of Ru or Ir, HSE06's gaps were 0.3 eV wider than measured on average, and r²SCAN's were the nearer in six.", "HSE06 was run on a mesh that is coarse for a slab with no gap, so its band edges are less sure.", "The surface stress isn't converged with thickness: a thinner slab gives -0.2 N/m.", "The cut breaks 5.2 Ir–S (2.51 Å) and 5.2 Sn–Ir (2.56 Å) bonds per nm², besides 5.2 Sn–S (3.28 Å) contacts, for the two new faces together.", "The remaining notes are on the crystal's structure and ground state.", "The crystal lies 110 meV per atom above another structure of this formula, one from our own calculations in space group P2_1/c too but with its atoms arranged differently.", "In r²SCAN, a gap as narrow as this crystal's is often half the real one, or less."]}, "run_times": {"this_property": ["The learned potential PET-OMat, first guess at the structure, which DFT may not use (12 atoms): 8 s on 4 vCPUs (Intel Xeon).", "The learned potential PET-OMat, screening and relaxations of candidate slabs, 3 runs (at most 128 atoms): from 44 s (1 face) to 5.8 min (14 faces) on 16 vCPUs, summing to 7.3 min.", "r²SCAN relaxation in a fixed cell, 8 runs (cell with vacuum): from 16 s (24 atoms, 16 k-points, 6 steps) to 2.7 min (36 atoms, 36 k-points, 12 steps) on 16 vCPUs, summing to 7.9 min.", "r²SCAN single point, 9 runs: from 15 s (24 atoms, 25 k-points, cell with vacuum) to 2.1 min (36 atoms, 81 k-points, cell with vacuum) on 16 vCPUs (Intel Xeon), summing to 7.2 min.", "r²SCAN single point, 3 runs: from 19 s (12 atoms, 150 k-points) to 63 s (24 atoms, 16 k-points, cell with vacuum) on 4 vCPUs (Intel Xeon), summing to 1.9 min.", "r²SCAN single point with band energies (36 atoms, 25 k-points, bands at 16 k-points, cell with vacuum): 32 s on 16 vCPUs (Intel Xeon).", "r²SCAN single point with band energies, 2 runs (12 atoms, bands at 1 k-point): 11 s (72 k-points) and 19 s (96 k-points) on 4 vCPUs (Intel Xeon).", "HSE06 single point with band energies (12 atoms, 72 k-points, bands at 5 k-points): 40 s on 16 vCPUs (AMD EPYC).", "HSE06 single point (12 atoms, 72 k-points): 80 s on 16 vCPUs (AMD EPYC).", "HSE06 single point, 3 runs (24 atoms, cell with vacuum): from 61 s (9 k-points) to 3.6 min (16 k-points) on 16 vCPUs (Intel Xeon), summing to 6.7 min.", "Together these used 8.6 vCPU-hours.", "These runs were for 3 cuts of its faces together."]}}